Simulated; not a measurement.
{"formula": "Ca4Pd3", "space_group": "C2/c", "property": "relaxed structure and formation energy", "method": {"name": "r²SCAN", "program": "our DFT code", "known_error": "On alloys and other crystals with few anions or none in our tests, it missed measured formation enthalpies by 0.05 eV per atom and volumes by 1.5% on average. Its competing phases and elements may have used any of our builds. Put on one zero, their energies agreed within 0.13 meV per atom in nine of ten, but about one magnetic run in fifty ended in another state."}, "notes": ["A learned potential took the relaxation's first steps, and DFT finished it. No distortion of lower symmetry was looked for, except any that an order of spins or orbitals brings, so the crystal may be unstable against one.", "The hull is built from a list of measured and predicted phases of these elements, in the same method. Most of those were relaxed by a learned potential and then loosely by DFT, which in a few left the potential's cell as it was.", "In our tests the cohesive energies of 22 transition metals missed by 0.4 eV per atom on average, and a compound carries its elements' errors in proportion.", "The states at the Fermi level are averaged over about 0.1 eV.", "A label such as Ca1 counts that element's sites, in the structure's order.", "The formation energy is relative to fcc Ca and fcc Pd (ferromagnetic in r²SCAN, unlike the real metal; the moments lower that metal by about 10 meV per Pd atom)."], "structure": {"cell": {"a": 9.154, "b": 7.235, "c": 10.86, "beta": 96.89}, "sites": [["Ca", "8f", 0.04, 0.2415, 0.4796], ["Ca", "8f", 0.2101, 0.3932, 0.7846], ["Pd", "4e", 0, 0.9346, 0.25], ["Pd", "8f", 0.2398, 0.0675, 0.9452]], "relaxed_in": "r²SCAN", "before_relaxation": {"source": "a guess, made by putting other elements into another crystal's structure, and relaxing or resizing it with learned potentials", "space_group": "C2/c", "cell": {"a": 9.192, "b": 7.206, "c": 10.9, "beta": 96.89}, "sites": [["Ca", "8f", 0.0387, 0.2421, 0.4777], ["Ca", "8f", 0.2091, 0.3933, 0.7837], ["Pd", "4e", 0, 0.9388, 0.25], ["Pd", "8f", 0.2394, 0.0686, 0.9462]]}}, "values": {"formation_energy_eV_per_atom": -0.63, "energy_above_hull_meV_per_atom": 6, "cohesive_energy_eV_per_atom": 3.58, "band_gap_eV": 0.0, "states_at_fermi_level_per_eV_per_atom": 0.46, "unenhanced_sommerfeld_coefficient_mJ_per_K2_per_mol_of_atoms": 1.08, "density_g_per_cm3": 4.46, "volume_Å3_per_atom": 25.5, "magnetic_order": "none", "dimensions_of_bonding": 3, "is_polar": false, "nearest_neighbours_Å": {"Pd–Pd": 2.86, "Ca–Pd": 2.88}, "neighbours": {"Ca1": "6 Pd at 2.94 to 3.33 Å and 3 Ca (2 at 3.61 and 1 at 3.65 Å)", "Ca2": "5 Pd at 2.88 to 3.05 Å and 2 Ca at 3.61 and 3.65 Å", "Pd1": "2 Pd at 2.86 Å and 8 Ca at 3.00 to 3.33 Å", "Pd2": "2 Pd at 2.86 and 2.89 Å and 7 Ca at 2.88 to 3.15 Å"}, "lowest_mixture_of_other_formulas": [{"formula": "Ca3Pd2", "space_group": "R-3", "share_of_atoms": 0.714, "formation_energy_eV_per_atom": -0.621, "structure_is_from": "the Materials Project"}, {"formula": "CaPd", "space_group": "Cmcm", "share_of_atoms": 0.286, "formation_energy_eV_per_atom": -0.67, "structure_is_by_analogy": true}], "energy_above_that_mixture_meV_per_atom": 6}, "notes_on_the_results": {"notes": ["An estimate puts this formula's other structure higher. It rests on a stored DFT result in ABINIT's r²SCAN, shifted by a fit to the scale of our DFT code's r²SCAN. Only the shift depends on a structure that a learned potential relaxed. The nearest is in space group R-3m, and is estimated to lie about 20 meV per atom higher.", "The relaxed crystal is itself among the listed phases, one built by analogy with a form of Ca₄Rh₃.", "No lower state came from starting with parallel or opposed spins. The first, coarse run had moments, which died in the relaxation."]}, "run_times": {"relaxation_and_ground_state": ["The learned potential PET-MAD, first guess at the structure, which DFT may not use (14 atoms): 9 s on 4 vCPUs (AMD EPYC).", "Our DFT code, r²SCAN single point, 2 runs (14 atoms): 18 s (96 k-points, light settings) and 27 s (30 k-points, spin-polarised) on 4 vCPUs (AMD EPYC).", "Our DFT code, r²SCAN single point, 10 runs: from 9 s to 88 s (both of those: 14 atoms, 96 k-points, spin-polarised, light settings) on 16 vCPUs (AMD EPYC), summing to 4.0 min.", "Our DFT code, r²SCAN relaxation (14 atoms, 120 k-points, spin-polarised, 4 steps): 40 s on 16 vCPUs (AMD EPYC).", "Our DFT code, r²SCAN single point with band energies (14 atoms, 147 k-points, bands at 202 k-points): 18 s on 16 vCPUs (AMD EPYC).", "Together these used 83 vCPU-minutes."]}}